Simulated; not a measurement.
{"formula": "NiPt6Al", "space_group": "Fmmm", "property": "plasma frequency and Fermi velocity", "method": {"name": "r²SCAN", "program": "The DFT code and BoltzTraP2 26.3.1", "known_error": "In our tests on 28 metals, its plasma frequencies missed the measured ones by 13% in the median and were mostly too high, most of all in the magnets Fe and FeSn, at 1.7 and 2.6 times the measured."}, "notes": ["BoltzTraP2 interpolated the bands from 2032 irreducible k-points. The sums over the Fermi surface are at 300 K, without spin–orbit coupling. The plasma frequency is Drude's, unscreened. All electrons are taken to have one mean free path λ, which isn't calculated. Correlations that make electrons heavier are left out.", "These are the figures of the magnetic order that is given, and can change much with that order.", "The remaining notes are on the crystal's structure and ground state.", "r²SCAN can give a metal moments that are too large, or that the real one lacks, and can choose the wrong order."], "structure": {"cell": {"a": 5.467, "b": 7.403, "c": 11.527}, "sites": [["Ni", "4a", 0, 0, 0], ["Pt", "8i", 0, 0, 0.2471], ["Pt", "16j", 0.25, 0.25, 0.1173], ["Al", "4b", 0, 0, 0.5]], "relaxed_in": "r²SCAN", "starting_structure": "a calculated one from the Alexandria database"}, "values": {"plasma_frequency_eV": 4.9, "rms_fermi_velocity_1e5_m_per_s": 4.15, "resistivity_times_mean_free_path_1e-16_ohm_m2": 9.79, "lowest_plasma_frequency_eV": 4.04, "highest_plasma_frequency_eV": 6.04, "resistivity_times_mean_free_path_along_best_axis_1e-16_ohm_m2": 6.88, "resistivity_times_mean_free_path_along_worst_axis_1e-16_ohm_m2": 13.0, "spin_polarisation_of_current_percent": 23}, "ground_state": {"method": "r²SCAN", "program": "dft", "energy_above_hull_meV_per_atom": 75, "magnetic_order": "ferromagnetic"}, "notes_on_the_results": {"notes": ["The plasma frequency is 6.04 eV along a, 4.39 along b and 4.04 along c, with a root mean square of 4.90.", "The resistivity times λ is 6.88 × 10⁻¹⁶ Ω m² along a, 11.9 along b and 13.0 along c, with a harmonic mean of 9.79.", "The mean plasma frequency is 3.84 eV for the majority spin and 3.05 eV for the minority spin, which add in squares. In these sums the two spins have 0.30 and 0.48 states per eV and atom, with root-mean-square velocities of 5.21 and 3.29 × 10⁵ m/s. With one relaxation time, the current's spin polarisation is 23%, in favour of the majority spin."]}, "run_times": {"this_property": ["r²SCAN single point with band energies, 11 runs (8 atoms, 1,152 k-points, spin-polarised): from 30 s (bands at 508 k-points) to 55 s (bands at 129 k-points) on 16 vCPUs (Intel Xeon), summing to 7.9 min.", "BoltzTraP2, band interpolation and Boltzmann transport, 4 runs (8 atoms, 18 bands): from 12 s (129 irreducible k-points) to 48 s (2,032 irreducible k-points) on 4 vCPUs (AMD EPYC), summing to 94 s.", "Together these used 2.2 vCPU-hours."]}}